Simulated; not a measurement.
{"formula": "NdCoC2", "space_group": "Cc", "property": "electric field gradients and quadrupole couplings", "method": {"name": "r²SCAN", "program": "our DFT code", "known_error": "In our tests on 74 crystals, none a known magnet or with a U, 83 quadrupole couplings lay typically 10% from the measured ones, but small ones can be far off, and in four salts with nearly degenerate d orbitals Fe's Mössbauer splittings were mostly 1.6 to 3 times too large."}, "notes": ["The gradients are for atoms at rest. Vzz is the tensor's principal value of largest size. A coupling is the size of eQVzz/h, for the isotope's tabulated quadrupole moment Q (Stone, IAEA, INDC(NDS)-0833, 2021). A site's number counts its element's sites in the structure's order.", "The gradients are those of the magnetic state, whose order, uneven filling of the orbitals or slight distortion can give a site a gradient or an asymmetry that the structure's symmetry forbids. Where it makes a site's atoms differ, the largest is given. An NQR line leaves out the hyperfine field of that order, which would split it.", "In our tests on five metals of lanthanides with 4f in the core, each relaxed in both codes, our DFT code's and VASP's gradients at atoms other than the lanthanide and Pt differed by up to a quarter, and small ones and their asymmetries by more.", "Any hyperfine field from the 4f moments of Nd is left out.", "The remaining notes are on the crystal's structure and ground state.", "Nd is calculated as trivalent, with its 4f electrons held in the core, so their moment and levels are left out. Its PAW file is pslibrary's, regenerated with an added f projector that was set by agreement with VASP."], "caution": "Some of these results are doubtful; see the notes after them.", "structure": {"cell": {"a": 5.352, "b": 5.358, "c": 7.361, "beta": 101.84}, "sites": [["Nd", "4a", 0, 0.0731, 0], ["Co", "4a", 0.0567, 0.4293, 0.6949], ["C", "4a", 0.3295, 0.1803, 0.7731], ["C", "4a", 0.4828, 0.0757, 0.9268]], "relaxed_in": "r²SCAN", "starting_structure": "a calculated one from the Materials Project"}, "values": {"sites": {"Nd": {"Vzz_1e21_V_per_m2": null}, "Co": {"Vzz_1e21_V_per_m2": -4.49, "asymmetry": 0.5, "Vzz_axis": "towards a neighbouring C", "isotope": "59Co", "quadrupole_coupling_size_MHz": 45.6, "highest_NQR_line_MHz": 9.53}, "C1": {"Vzz_1e21_V_per_m2": -2.73, "asymmetry": 0.77}, "C2": {"Vzz_1e21_V_per_m2": 3.07, "asymmetry": 0.95}}}, "ground_state": {"method": "r²SCAN", "program": "our DFT code", "energy_above_hull_meV_per_atom": 0, "magnetic_order_without_4f_moments": "antiferromagnetic", "kind_of_order_is_decided_in_this_method": false}, "notes_on_the_results": {"notes": ["In 10²¹ V/m², Vzz comes out as +4.56 (asymmetry 0.62) at Nd. That isn't given as a value, since the 4f electrons are frozen as a round shell, which leaves out their own gradient.", "By Löwdin's projections, Co's d orbitals hold 7.85 electrons, and dxy + dx²−y² − (dxz + dyz)/2 − dz² is +0.15, with z along the axis of Vzz. These counts move charge from anions to cations, so they compare only between sites with like neighbours, and to about 0.03 electron. A positive imbalance makes Vzz more positive, but uneven p orbitals, which aren't counted, often outweigh it.", "At C1 and C2, a coarser mesh of k-points may change the gradient by up to a quarter, or by 0.04 × 10²¹ V/m² where it is small.", "Where the asymmetry is near 1, Vzz's sign and axis say little.", "The remaining notes are on the crystal's structure and ground state.", "The magnetic order is undecided, since the lowest states are too close to rank with confidence. Only some starts reach its moments, and DFT often gives such a metal moments that the real one lacks, so this one's may not be real."]}, "run_times": {"this_property": ["Our DFT code, r²SCAN single point with electric field gradients, 2 runs (16 atoms, spin-polarised): 52 s (420 k-points) and 1.7 min (910 k-points) on 16 vCPUs (AMD EPYC).", "Our DFT code, r²SCAN single point (16 atoms, 432 k-points, spin-polarised): 50 s on 16 vCPUs (AMD EPYC).", "Together these used 54 vCPU-minutes."]}}